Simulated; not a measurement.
{"formula": "GaPoBr", "space_group": "Pnnm", "property": "electric field gradients and quadrupole couplings", "method": {"name": "r²SCAN+rVV10", "program": "dft", "known_error": "In our tests on 74 crystals, 83 quadrupole couplings of various elements lay typically 10% from the measured ones, and within 25% four times in five, though small ones can be far off."}, "notes": ["The gradients are for atoms at rest. Vzz is the tensor's principal value of largest size. A coupling is the size of eQVzz/h, for the isotope's tabulated quadrupole moment Q (Stone, IAEA, INDC(NDS)-0833, 2021).", "Spin–orbit coupling is left out, which can move the gradients at and beside Po. In our tests it moved some heavy elements' by next to nothing, and Bi's in Bi₂Se₃ by over half.", "We haven't compared a gradient at Po with measurement, so the known error doesn't cover it.", "The remaining notes are on the crystal's structure and ground state.", "Nearly all the compounds of Po from which the hull is built are copies of like elements' compounds, so a missing competing phase is likelier than usual.", "Without spin–orbit coupling, the gap in r²SCAN+rVV10 of a compound of Pb, Bi or Po can be far wider than the real one, as it is in PbTe and Bi₂Te₃.", "With spin–orbit coupling a gap in r²SCAN+rVV10 is usually too narrow, so it needn't be nearer the real one than the gap without."], "values": {"sites": {"Ga": {"Vzz_1e21_V_per_m2": -1.67, "asymmetry": 0.11, "isotope": "69Ga", "quadrupole_coupling_size_MHz": 6.92, "highest_NQR_line_MHz": 3.47}, "Po": {"Vzz_1e21_V_per_m2": -30.3, "asymmetry": 0.28}, "Br": {"Vzz_1e21_V_per_m2": 35.0, "asymmetry": 0.02, "Vzz_axis": "towards a neighbouring Ga", "isotope": "79Br", "quadrupole_coupling_size_MHz": 261, "highest_NQR_line_MHz": 131}}}, "structure": {"cell": {"a": 6.07, "b": 15.006, "c": 4.212}, "sites": [["Ga", "4g", 0.0115, 0.1914, 0], ["Po", "4g", 0.2388, 0.3475, 0], ["Br", "4g", 0.2664, 0.0721, 0]], "relaxed_in": "r²SCAN+rVV10", "starting_structure": "a guess, made by putting other elements into another crystal's structure, with its cell estimated from like compounds, by learned potentials and a fit to DFT's volumes"}, "ground_state": {"method": "r²SCAN+rVV10", "program": "dft", "energy_above_hull_meV_per_atom": 0, "magnetic_order": "none"}, "notes_on_the_results": {"notes": ["Among the atoms of Br, Vzz lies along 2 different directions.", "By Löwdin's projections, Br's p orbital along the axis of Vzz holds 1.57 electrons, and the two across it 1.90 each on average. These counts move charge from anions to cations, so they compare only between sites with like neighbours, and to about 0.03 electron. In our tests such counts followed large changes of a gradient, but not always those of about 10%."]}, "run_times": {"this_property": ["r²SCAN+rVV10 single point with electric field gradients (12 atoms, 100 k-points): 34 s on 4 vCPUs (Intel Xeon).", "r²SCAN+rVV10 single point (12 atoms, 100 k-points): 44 s on 4 vCPUs (Intel Xeon).", "Together these used 5.2 vCPU-minutes."]}}